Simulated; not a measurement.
{"formula": "V5CrGa2", "space_group": "I4/mmm", "property": "altermagnetism and spin splitting", "method": {"name": "r²SCAN", "program": "dft", "known_error": "Its classing of a given order agreed with a second analysis for all 137 antiferromagnets in our tests, so it is as sure as the calculated order and structure."}, "notes": ["The remaining notes are on the crystal's structure and ground state.", "r²SCAN puts the magnetic metals Cr, Fe and Co too low in energy beside many of their compounds, so one that has been made can seem unstable, most of all where that element is among its competing phases.", "r²SCAN can give a metal moments that are too large, or that the real one lacks, and can choose the wrong order."], "caution": "The crystal's structure or ground state is in some doubt; see the notes after the results.", "structure": {"cell": {"a": 4.316, "c": 11.466}, "sites": [["V", "2a", 0, 0, 0], ["V", "8g", 0, 0.5, 0.1163], ["Cr", "2b", 0, 0, 0.5], ["Ga", "4e", 0, 0, 0.2502]], "relaxed_in": "r²SCAN", "starting_structure": "a calculated one from the Alexandria database"}, "values": {"is_altermagnet": false, "largest_spin_moment_within_a_sphere_μB": 0.78, "best_other_order_less_best_altermagnet_meV_per_magnetic_atom": -11}, "ground_state": {"method": "r²SCAN", "program": "dft", "energy_above_hull_meV_per_atom": 74, "magnetic_order": "antiferromagnetic"}, "notes_on_the_results": {"notes": ["In the calculated order, spins are opposed in all of the V2–V2 pairs at 2.67 Å and in 1/5 at 3.05 Å. An element's sites are numbered as they come in the structure. The real crystal's pattern can be another.", "It isn't an altermagnet, since an inversion takes one spin's atoms to the other's, which makes the two spins' bands the same at every k-point. Of the orders that were searched, the best altermagnet lies 11 meV per magnetic atom higher. That compares the best order of each sort on the structure and k-points of the search's rougher runs, and so leaves out what each gains by relaxing.", "The remaining notes are on the crystal's structure and ground state.", "Another structure of this formula, one from OQMD in space group P-4m2, lies 31 meV per atom below the crystal."]}}